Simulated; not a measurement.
{"formula": "C6H8K2O8", "space_group": "P2_1/c", "property": "relaxed structure and formation energy", "method": {"name": "r²SCAN+rVV10", "program": "dft", "known_error": "On molecular and organic crystals with hydrogen in our tests, none with a Hubbard U, it put 14 formation energies 0.1 eV per atom below their measured enthalpies, and made volumes 5% too small, on average. Its competing phases and elements may have used one too. Put on one zero, their energies agreed within 0.13 meV per atom in nine of ten, but about one magnetic run in fifty ended in another state."}, "notes": ["The hull is built from a list of measured and predicted phases of these elements, in the same method. Most of those were relaxed by a learned potential and then loosely by DFT, which in a few left the potential's cell as it was.", "The formation energy leaves out zero-point energy, which matters with so much hydrogen.", "An organic compound can lie far above the hull and still keep, since its bonds change only over high barriers.", "The groups are judged by their atoms' distances, and leave out bonds to metals.", "A label such as H1 counts that element's sites, in the structure's order.", "The formation energy is relative to bcc K, H₂ molecules, graphite and O₂ molecules.", "Our list of phases has no other structure of this formula, so none was compared.", "The gap in r²SCAN+rVV10 is typically 20 to 30% too narrow, by our tests."], "structure": {"cell": {"a": 4.898, "b": 7.067, "c": 13.028, "beta": 95.1}, "sites": [["K", "4e", 0.0421, 0.1991, 0.1828], ["H", "4e", 0.0856, 0.1928, 0.9294], ["H", "4e", 0.2553, 0.5301, 0.0622], ["H", "4e", 0.3678, 0.6804, 0.4767], ["H", "4e", 0.4529, 0.5245, 0.8054], ["C", "4e", 0.4369, 0.6411, 0.6374], ["C", "4e", 0.4709, 0.5525, 0.0487], ["C", "4e", 0.4856, 0.2333, 0.9619], ["O", "4e", 0.1944, 0.6666, 0.659], ["O", "4e", 0.2225, 0.1873, 0.9896], ["O", "4e", 0.3519, 0.52, 0.8679], ["O", "4e", 0.3861, 0.0497, 0.8061]], "relaxed_in": "r²SCAN+rVV10", "before_relaxation": {"source": "a measured one from the Crystallography Open Database", "space_group": "P2_1/c", "cell": {"a": 5.004, "b": 7.173, "c": 13.14, "beta": 93.96}, "sites": [["K", "4e", 0.0282, 0.193, 0.18], ["H", "4e", 0.1, 0.198, 0.926], ["H", "4e", 0.29, 0.546, 0.065], ["H", "4e", 0.38, 0.701, 0.495], ["H", "4e", 0.42, 0.54, 0.801], ["C", "4e", 0.447, 0.6476, 0.6406], ["C", "4e", 0.475, 0.5506, 0.0495], ["C", "4e", 0.476, 0.2389, 0.9586], ["O", "4e", 0.2095, 0.6633, 0.6603], ["O", "4e", 0.2138, 0.1984, 0.9858], ["O", "4e", 0.355, 0.5253, 0.8706], ["O", "4e", 0.3758, 0.0675, 0.804]]}}, "values": {"formation_energy_eV_per_atom": -0.992, "energy_above_hull_meV_per_atom": 140, "cohesive_energy_eV_per_atom": 4.72, "band_gap_eV": 5.35, "gap_is_direct": false, "least_direct_gap_eV": 5.37, "density_g_per_cm3": 2.12, "volume_Å3_per_atom": 9.36, "magnetic_order": "none", "covalent_groups_of_non_metals_per_formula_unit": {"C6H8O8": 1}, "dimensions_of_bonding": 3, "is_polar": false, "nearest_neighbours_Å": {"H–O": 0.99, "H–C": 1.09, "C–O": 1.26, "K–O": 2.63}, "neighbours": {"K": "7 O at 2.63 to 3.14 Å [1 more O at 3.30 Å]", "H1 and H4": "1 O at 0.99 Å, facing 1 O at 1.72 Å (O–H···O 167 to 175°)", "H2 and H3": "1 C at 1.09 to 1.10 Å", "C1": "2 O at 1.26 Å (124° apart) and 1 C at 1.53 Å", "C2 and C3": "1 H at 1.09 to 1.10 Å, 1 O at 1.41 to 1.42 Å and 2 C at 1.52 to 1.54 Å", "O1 and O4": "1 C at 1.26 Å and 2 K at 2.63 to 2.84 Å", "O2": "1 H at 0.99 Å, 1 C at 1.41 Å and 1 K at 2.74 Å", "O3": "1 H at 0.99 Å, 1 C at 1.42 Å and 2 K at 2.81 and 3.14 Å"}, "shortest_distances_of_other_pairs_Å": {"K–C": 3.17, "K–K": 3.98}, "lowest_mixture_of_other_formulas": [{"formula": "H2O", "space_group": "R-3", "share_of_atoms": 0.344, "formation_energy_eV_per_atom": -1.067, "structure_is_from": "the Materials Project"}, {"formula": "KHCO3", "space_group": "P-1", "share_of_atoms": 0.25, "formation_energy_eV_per_atom": -1.664, "structure_is_from": "the Materials Project"}, {"formula": "K4(CO3)2·3H2O", "space_group": "C2/c", "share_of_atoms": 0.219, "formation_energy_eV_per_atom": -1.595, "structure_is_from": "the Materials Project"}, {"formula": "C", "share_of_atoms": 0.188}], "energy_above_that_mixture_meV_per_atom": 140}, "measured": ["Measured at 297 K: a = 5.004 Å, b = 7.173 Å, c = 13.140 Å and β = 93.96° (Taga et al., Acta Crystallographica C, 1994; COD 2009835). The relaxed volume is 4.5% smaller. In the measured cell, the relaxed fractional coordinates put every atom but H within 0.14 Å of its measured place, and every H within 0.29 Å. A measured place of H is often rough, above all where it was found with X-rays, which hardly see H and put it too near the atom that it is bonded to.", "Measured: volume 9.80 Å³/atom (297 K, diffraction)."], "notes_on_the_results": {"notes": ["DFT reaches this structure both by itself and after a learned potential has taken the relaxation's first steps. No distortion of lower symmetry was looked for, except any that an order of spins or orbitals brings, so the crystal may be unstable against one.", "The relaxed crystal is itself among the listed phases, and the Materials Project or the COD lists a sample in its space group.", "No moments survive from a start with parallel spins.", "The band gap is indirect, from a point near k = (0.17, 0, 0.03) to the zone-boundary point k = (0.5, 0, 0). The least direct gap lies at the zone-boundary point k = (0.5, 0, 0). Here k is in the reciprocal axes of the conventional cell."]}, "run_times": {"relaxation_and_ground_state": ["The learned potential PET-MAD, first guess at the structure, which DFT may not use (48 atoms): 18 s on 4 vCPUs (AMD EPYC).", "r²SCAN+rVV10 single point, 3 runs (48 atoms): from 13 s (96 k-points) to 14 s (24 k-points, spin-polarised) on 16 vCPUs (AMD EPYC), summing to 41 s.", "r²SCAN+rVV10 relaxation, 2 runs (48 atoms): 15 s (12 k-points, 9 steps) and 22 s (24 k-points, 10 steps) on 16 vCPUs (AMD EPYC).", "r²SCAN+rVV10 single point with band energies, 2 runs (48 atoms, 24 k-points): 11 s (bands at 27 k-points) and 19 s (bands at 61 k-points) on 16 vCPUs (AMD EPYC).", "Together these used 30 vCPU-minutes."]}}